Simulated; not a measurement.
{"series": "added X (7.2 per nm², or 1/2 for each (1×1) cell of the unreconstructed face), on bare Mo(110)", "what_changes": "the halogen X", "about": "These values are gathered from the members' own records, and the series may have further members that aren't given here. A pair of members is compared in the methods that have both. The methods disagree on it if two put it in opposite orders, each by more than any stated margin, and it's otherwise too close to tell if one is within that margin. Signs are counted likewise. A percentage is null where the mean size is within the margin. Agreement between methods doesn't show that they're right.", "quantities": [{"quantity": "the mean energy of 1/2 X₂(g) → X(surface), in eV", "methods_and_checks": ["r²SCAN+rVV10, on the lowest structures that a search on learned potentials and DFT's relaxations found. A mean or a change counts from the starting surface. RPBE and rev-vdW-DF2 are single points on the r²SCAN+rVV10 structures and lattice, and of those only rev-vdW-DF2 has dispersion. The cell keeps the untreated lattice, so a modified layer can be strained. Energies have no zero-point, thermal or spin–orbit terms, and none is a barrier. Against measurements, r²SCAN+rVV10 overbound atoms on metals by a mean 12% of their bonds (28% for halogens), where RPBE erred by 5%, and its shifts of levels were off by 38%. Both missed our marks."], "members": [{"member": "F", "note": "The added atoms lie on the surface, and break none of its back bonds.", "r²SCAN+rVV10": -4.38, "RPBE": -3.69, "rev-vdW-DF2": -4.08}, {"member": "Cl", "note": "The added atoms lie on the surface, and break none of its back bonds.", "r²SCAN+rVV10": -3.14, "RPBE": -2.38, "rev-vdW-DF2": -2.89}, {"member": "Br", "note": "The added atoms lie on the surface, and break none of its back bonds.", "r²SCAN+rVV10": -2.88, "RPBE": -2.07, "rev-vdW-DF2": -2.63}], "agreement": {"margin": 0.03, "all methods": {"on_each_member's_sign": {"agree": 3, "disagree": 0}, "on_each_pair's_order": {"agree": 3, "disagree": 0}}, "RPBE against r²SCAN+rVV10": {"on_each_member's_sign": {"agree": 3, "disagree": 0}, "on_each_pair's_order": {"agree": 3, "disagree": 0}, "mean_difference": 0.753, "mean_absolute_difference_as_percent_of_the_mean_size": 21.7, "mean_absolute_difference_in_changes_between_members_as_percent_of_their_mean_size": 8.0}, "rev-vdW-DF2 against r²SCAN+rVV10": {"on_each_member's_sign": {"agree": 3, "disagree": 0}, "on_each_pair's_order": {"agree": 3, "disagree": 0}, "mean_difference": 0.267, "mean_absolute_difference_as_percent_of_the_mean_size": 7.7, "mean_absolute_difference_in_changes_between_members_as_percent_of_their_mean_size": 3.3}}}, {"quantity": "the change of the work function, in eV", "methods_and_checks": ["r²SCAN+rVV10, on the lowest structures that a search on learned potentials and DFT's relaxations found. A mean or a change counts from the starting surface. RPBE and rev-vdW-DF2 are single points on the r²SCAN+rVV10 structures and lattice, and of those only rev-vdW-DF2 has dispersion. The cell keeps the untreated lattice, so a modified layer can be strained. Energies have no zero-point, thermal or spin–orbit terms, and none is a barrier. Against measurements, r²SCAN+rVV10 overbound atoms on metals by a mean 12% of their bonds (28% for halogens), where RPBE erred by 5%, and its shifts of levels were off by 38%. Both missed our marks."], "members": [{"member": "F", "r²SCAN+rVV10": 0.24, "RPBE": 0.27, "rev-vdW-DF2": 0.29}, {"member": "Cl", "r²SCAN+rVV10": -0.1, "RPBE": -0.02, "rev-vdW-DF2": -0.1}, {"member": "Br", "r²SCAN+rVV10": -0.31, "RPBE": -0.26, "rev-vdW-DF2": -0.34}], "agreement": {"margin": 0.03, "all methods": {"on_each_member's_sign": {"agree": 2, "disagree": 0, "too_close_to_tell": 1}, "on_each_pair's_order": {"agree": 3, "disagree": 0}}, "RPBE against r²SCAN+rVV10": {"on_each_member's_sign": {"agree": 2, "disagree": 0, "too_close_to_tell": 1}, "on_each_pair's_order": {"agree": 3, "disagree": 0}, "mean_difference": 0.0533, "mean_absolute_difference_as_percent_of_the_mean_size": 24.6, "mean_absolute_difference_in_changes_between_members_as_percent_of_their_mean_size": 9.1}, "rev-vdW-DF2 against r²SCAN+rVV10": {"on_each_member's_sign": {"agree": 3, "disagree": 0}, "on_each_pair's_order": {"agree": 3, "disagree": 0}, "mean_difference": 0.00667, "mean_absolute_difference_as_percent_of_the_mean_size": 12.3, "mean_absolute_difference_in_changes_between_members_as_percent_of_their_mean_size": 14.5}}}, {"quantity": "the energy to take off Mo(g), in eV", "methods_and_checks": ["r²SCAN+rVV10. Each value is one local removal from the lowest structure that a search found, with ligands from within 5 Å. What stays behind was only relaxed, so a value is an upper bound, and can jump by several eV between members with the atom that was within reach and how well its hole heals. All the methods share those structures, so their agreement doesn't make such a jump a trend in etching. None has been checked against a measurement. RPBE and rev-vdW-DF2 are single points on the r²SCAN+rVV10 structures and lattice, and of those only rev-vdW-DF2 has dispersion. The cell keeps the untreated lattice, so a modified layer can be strained. Energies have no zero-point, thermal or spin–orbit terms, and none is a barrier."], "members": [{"member": "F", "note": "Bonds cut: 6 Mo–Mo and 2 Mo–F.", "r²SCAN+rVV10": 6.56, "RPBE": 5.91, "rev-vdW-DF2": 7.24}, {"member": "Cl", "note": "Bonds cut: 6 Mo–Mo and 1 Mo–Cl.", "r²SCAN+rVV10": 6.86, "RPBE": 6.22, "rev-vdW-DF2": 7.59}, {"member": "Br", "note": "Bonds cut: 6 Mo–Mo and 1 Mo–Br.", "r²SCAN+rVV10": 7.02, "RPBE": 6.45, "rev-vdW-DF2": 7.72}], "agreement": {"margin": 0.03, "all methods": {"on_each_member's_sign": {"agree": 3, "disagree": 0}, "on_each_pair's_order": {"agree": 3, "disagree": 0}}, "RPBE against r²SCAN+rVV10": {"on_each_member's_sign": {"agree": 3, "disagree": 0}, "on_each_pair's_order": {"agree": 3, "disagree": 0}, "mean_difference": -0.62, "mean_absolute_difference_as_percent_of_the_mean_size": 9.1, "mean_absolute_difference_in_changes_between_members_as_percent_of_their_mean_size": 17.4}, "rev-vdW-DF2 against r²SCAN+rVV10": {"on_each_member's_sign": {"agree": 3, "disagree": 0}, "on_each_pair's_order": {"agree": 3, "disagree": 0}, "mean_difference": 0.703, "mean_absolute_difference_as_percent_of_the_mean_size": 10.3, "mean_absolute_difference_in_changes_between_members_as_percent_of_their_mean_size": 10.9}}}, {"quantity": "the energy to take off MoX₄(g), in eV", "methods_and_checks": ["r²SCAN+rVV10. Each value is one local removal from the lowest structure that a search found, with ligands from within 5 Å. What stays behind was only relaxed, so a value is an upper bound, and can jump by several eV between members with the atom that was within reach and how well its hole heals. All the methods share those structures, so their agreement doesn't make such a jump a trend in etching. None has been checked against a measurement. RPBE and rev-vdW-DF2 are single points on the r²SCAN+rVV10 structures and lattice, and of those only rev-vdW-DF2 has dispersion. The cell keeps the untreated lattice, so a modified layer can be strained. Energies have no zero-point, thermal or spin–orbit terms, and none is a barrier."], "members": [{"member": "F", "note": "Bonds cut: 6 Mo–Mo and 10 Mo–F. It had 2 of its 4 ligands, and took 2 from other atoms.", "r²SCAN+rVV10": 7.93, "RPBE": 5.37, "rev-vdW-DF2": 7.36}, {"member": "Cl", "note": "Bonds cut: 6 Mo–Mo and 10 Mo–Cl. It had 2 of its 4 ligands, and took 2 from other atoms.", "r²SCAN+rVV10": 9.26, "RPBE": 6.3, "rev-vdW-DF2": 8.89}, {"member": "Br", "note": "Bonds cut: 6 Mo–Mo and 11 Mo–Br. It had 1 of its 4 ligands, and took 3 from other atoms.", "r²SCAN+rVV10": 9.39, "RPBE": 6.18, "rev-vdW-DF2": 8.99}], "agreement": {"margin": 0.03, "all methods": {"on_each_member's_sign": {"agree": 3, "disagree": 0}, "on_each_pair's_order": {"agree": 2, "disagree": 1}}, "RPBE against r²SCAN+rVV10": {"on_each_member's_sign": {"agree": 3, "disagree": 0}, "on_each_pair's_order": {"agree": 2, "disagree": 1}, "mean_difference": -2.91, "mean_absolute_difference_as_percent_of_the_mean_size": 32.8, "mean_absolute_difference_in_changes_between_members_as_percent_of_their_mean_size": 44.5}, "rev-vdW-DF2 against r²SCAN+rVV10": {"on_each_member's_sign": {"agree": 3, "disagree": 0}, "on_each_pair's_order": {"agree": 3, "disagree": 0}, "mean_difference": -0.447, "mean_absolute_difference_as_percent_of_the_mean_size": 5.0, "mean_absolute_difference_in_changes_between_members_as_percent_of_their_mean_size": 13.7}}}, {"quantity": "the energy to take off MoX₅(g), in eV", "methods_and_checks": ["r²SCAN+rVV10. Each value is one local removal from the lowest structure that a search found, with ligands from within 5 Å. What stays behind was only relaxed, so a value is an upper bound, and can jump by several eV between members with the atom that was within reach and how well its hole heals. All the methods share those structures, so their agreement doesn't make such a jump a trend in etching. None has been checked against a measurement. RPBE and rev-vdW-DF2 are single points on the r²SCAN+rVV10 structures and lattice, and of those only rev-vdW-DF2 has dispersion. The cell keeps the untreated lattice, so a modified layer can be strained. Energies have no zero-point, thermal or spin–orbit terms, and none is a barrier."], "members": [{"member": "Cl", "note": "Bonds cut: 6 Mo–Mo and 14 Mo–Cl. It had 1 of its 5 ligands, and took 4 from other atoms. With the rest in its lowest known form it would be 11.26 eV in r²SCAN+rVV10.", "r²SCAN+rVV10": 11.64, "RPBE": 8.14, "rev-vdW-DF2": 10.83}, {"member": "Br", "note": "Bonds cut: 6 Mo–Mo and 14 Mo–Br. It had 1 of its 5 ligands, and took 4 from other atoms. With the rest in its lowest known form it would be 11.59 eV in r²SCAN+rVV10.", "r²SCAN+rVV10": 11.98, "RPBE": 8.23, "rev-vdW-DF2": 11.15}], "agreement": {"margin": 0.03, "all methods": {"on_each_member's_sign": {"agree": 2, "disagree": 0}, "on_each_pair's_order": {"agree": 1, "disagree": 0}}, "RPBE against r²SCAN+rVV10": {"on_each_member's_sign": {"agree": 2, "disagree": 0}, "on_each_pair's_order": {"agree": 1, "disagree": 0}, "mean_difference": -3.62, "mean_absolute_difference_as_percent_of_the_mean_size": 30.7, "mean_absolute_difference_in_changes_between_members_as_percent_of_their_mean_size": 73.5}, "rev-vdW-DF2 against r²SCAN+rVV10": {"on_each_member's_sign": {"agree": 2, "disagree": 0}, "on_each_pair's_order": {"agree": 1, "disagree": 0}, "mean_difference": -0.82, "mean_absolute_difference_as_percent_of_the_mean_size": 6.9, "mean_absolute_difference_in_changes_between_members_as_percent_of_their_mean_size": 5.9}}}]}